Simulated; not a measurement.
{"formula": "SnGeS2", "space_group": "P2_1/m", "property": "band gap under pressure", "method": {"name": "r²SCAN+rVV10, from cells of slightly less and more volume with the shape and atoms relaxed, at 0 K", "program": "dft", "known_error": "In our tests of r²SCAN on nine mostly stiff crystals without moments, the gap's dE/d ln V was on average 1.0 eV from the measured one and its dE/dP 7 meV per GPa, though a soft crystal's error per GPa can be many times that."}, "notes": ["Its molecules, chains or layers are only weakly bound to one another, so the modulus, and any slope per GPa, is rough.", "The slopes leave out spin–orbit coupling, which can change them."], "caution": "Some of these results are doubtful; see the notes after them.", "structure": {"cell": {"a": 4.435, "b": 3.782, "c": 10.923, "beta": 90.21}, "sites": [["Sn", "2e", 0.1211, 0.25, 0.1258], ["Ge", "2e", 0.3606, 0.25, 0.6179], ["S", "2e", -0.0091, 0.25, 0.3589], ["S", "2e", 0.4813, 0.25, 0.8371]], "relaxed_in": "r²SCAN+rVV10", "starting_structure": "a calculated one from the Open Quantum Materials Database"}, "values": {"gap_slope_with_pressure_meV_per_GPa": null, "gap_slope_with_log_volume_eV": null, "least_direct_gap_slope_with_log_volume_eV": 6.71, "hydrostatic_bulk_modulus_GPa": 27.5}, "ground_state": {"method": "r²SCAN+rVV10", "program": "dft", "energy_above_hull_meV_per_atom": 30, "band_gap_eV": 0.95, "band_gap_with_spin_orbit_eV": 0.93, "magnetic_order": "none"}, "notes_on_the_results": {"notes": ["With 2% less and more volume (steps of 0.02 in ln V), and the shape and atoms relaxed, the pressure changes by +0.60 and −0.51 GPa, which is a bulk modulus of 27.5 GPa. Each 1% of volume changes a by 0.61%, b by −0.01% and c by 0.41%, and the angles too.", "The r²SCAN+rVV10 gap changes by −76 meV when squeezed and by +88 meV when stretched. Those make no single slope. The squeezed side alone gives a dE/d ln V of 3.79 eV and the stretched side 4.39, and neither counts as a result.", "The least direct gap changes by −137 meV when squeezed and by +131 meV when stretched, so its dE/d ln V is 6.71 eV and its dE/dP is −244.0 meV per GPa.", "The remaining notes are on the crystal's structure and ground state.", "Another structure of this formula, one from OQMD in space group Pmc2_1, lies 10 meV per atom below the crystal.", "At its size, the gap in r²SCAN+rVV10 is typically 20 to 40% too narrow, by our tests, and can be under half the real one."]}, "run_times": {"this_property": ["r²SCAN+rVV10 relaxation in a fixed cell, 7 runs (8 atoms, 200 k-points): from 7 s (5 steps) to 20 s (3 steps) on 16 vCPUs, summing to 76 s.", "r²SCAN+rVV10 single point with band energies, 3 runs (8 atoms, bands at 58 k-points): from 9 s (60 k-points) to 9 s (50 k-points) on 4 vCPUs (AMD EPYC), summing to 27 s.", "Together these used 22 vCPU-minutes."]}}